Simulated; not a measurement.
{"formula": "Cs2HfF6", "space_group": "P-3m1", "property": "the optical frequencies, with the atoms that move in each", "method": {"name": "lattice dynamics at Γ, starting from the crystal as relaxed in vdW-DF-cx", "program": "VASP 6.6.1", "run_in": "vdW-DF-cx", "as_run": ["VASP calculated the vibrations at Γ from displacements in vdW-DF-cx, for the relaxed crystal."], "in_general": "The harmonic frequencies at the zone centre of the primitive cell are calculated in the ground state's own method and magnetic order, for a metal or an insulator. They leave out the longitudinal shift, anharmonicity and the rest of the zone, so they can't show that a crystal is stable. Against 15 or more crystals' measurements, r²SCAN's and HSE06's highest frequency was typically 2 or 3% off, more if soft. Our DFT code gives the force constants, or VASP the forces on displaced atoms, from which our own scripts take them. The scripts impose the crystal's symmetry and the acoustic sum rule, and find the modes."}, "notes": ["VASP calculated the vibrations at Γ from displacements in vdW-DF-cx, for the relaxed crystal."], "structure": {"cell": {"a": 6.377, "c": 5.033}, "sites": [["Cs", "2d", "1/3", "2/3", 0.2999], ["Hf", "1a", 0, 0, 0], ["F", "6i", 0.1518, 0.8482, 0.779]], "relaxed_in": "vdW-DF-cx", "starting_structure": "a measured one from the Crystallography Open Database"}, "values": {"lowest_optical_vibration_at_Γ_in_cm⁻¹": 53, "highest_vibration_at_Γ_without_the_longitudinal_shift_in_cm⁻¹": 577}, "notes_on_the_results": {"notes": ["Optical vibrations at Γ in cm⁻¹, each with the element that has the largest share of its kinetic energy: 53 (100% Cs), 60 (52% Cs), 64 (×2, 82% Cs), 70 (100% F), 74 (×2, 52% Cs), 75 (×2, 82% F), 138 (×2, 100% F), 153 (100% F), 164 (76% F), 196 (×2, 73% F), 231 (×2, 100% F), 243 (100% F), 462 (86% F), 467 (×2, 84% F), 473 (×2, 100% F), 577 (100% F). In a polar crystal these are the transverse frequencies.", "Each element's frequency in cm⁻¹, if one of its atoms moved in every primitive cell, all in step, with the other atoms held, as a root mean square over sites and directions: Cs 57, Hf 210 and F 303. The root mean square of all the frequencies at Γ, with the three acoustic ones as zero, is 258 cm⁻¹."]}, "run_times": {"this_calculation": ["VASP, vdW-DF-cx forces in one displaced cell for Γ phonons, 7 runs (9 atoms, 60 k-points): 83 s to 2.7 min each on 16 vCPUs, summing to 14 min."]}}